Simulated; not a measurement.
{"series": "W(CH2)(CH3)5* → W(CH3)5* + CH2*, on the clean faces of conductors", "what_changes": "the face", "about": "These values are gathered from the members' own records, and the series may have further members that aren't given here. A pair of members is compared in the methods that have both. The methods disagree on it if two put it in opposite orders, each by more than any stated margin, and it's otherwise too close to tell if one is within that margin. Signs are counted likewise. A percentage is null where the mean size is within the margin. Agreement between methods doesn't show that they're right.", "quantities": [{"quantity": "the reaction's energy, in eV", "methods_and_checks": ["Plane-wave PAW DFT. rev-vdW-DF2 made the structures and vibrations, from starts that learned potentials proposed, and r²SCAN+rVV10, optB88-vdW and RPBE are single points on those structures. optB88-vdW is close kin to rev-vdW-DF2, so their agreement shows little, and RPBE has no dispersion, so it binds large fragments too weakly. A star marks what is adsorbed. Each fragment is alone in its cell on a clean face, where a film that grows is crowded and rough. Energies are electronic, with no zero-point energy unless they say so. Against 9 binding energies of H, O and small molecules on Ru, Rh and Ir, derived from measurements, the mean absolute error was 0.33 eV (29% of the mean size) in rev-vdW-DF2, 0.49 (43%) in r²SCAN+rVV10, 0.33 (29%) in optB88-vdW and 0.29 (25%) in RPBE. In rev-vdW-DF2, all of them were too strong. RPBE's error is mostly that of NH₃ and two alkanes, which it binds too weakly or not at all. In rev-vdW-DF2, 7 differences between them of over 0.2 eV (0.61 on average) were 25% off, and 100% had the right sign. So rev-vdW-DF2 missed our pass mark (0.2 eV and 25%, with differences under 50% off and 85% right in sign). Trends between faces are barely tested. No measured case had a halogen, a precursor or a large ligand, or was on Mo or a compound. In all 26 whole reactions that were checked against tabulated enthalpies (of metal halides, carbonyls and RuO₄), all four methods put the way from the gaseous precursor to the film too far uphill, by a mean 1.6 to 1.9 eV a molecule (47% to 57% of the mean size). Their spread doesn't show this error, and how it's shared among the steps is unknown."], "members": [{"member": "W(110)", "rev-vdW-DF2": -1.46, "r²SCAN+rVV10": -1.58, "optB88-vdW": -1.44, "RPBE": -1.55}, {"member": "tetragonal WSi₂(112)", "note": "CH2* moves distant atoms of the slab by up to 0.41 Å, so its energy may include a change of the face itself.", "rev-vdW-DF2": -0.53, "r²SCAN+rVV10": -0.62, "optB88-vdW": -0.27, "RPBE": 0.17}], "agreement": {"margin": 0.05, "all methods but RPBE": {"on_each_member's_sign": {"agree": 2, "disagree": 0}, "on_each_pair's_order": {"agree": 1, "disagree": 0}}, "all methods": {"on_each_member's_sign": {"agree": 1, "disagree": 1}, "on_each_pair's_order": {"agree": 1, "disagree": 0}}, "r²SCAN+rVV10 against rev-vdW-DF2": {"on_each_member's_sign": {"agree": 2, "disagree": 0}, "on_each_pair's_order": {"agree": 1, "disagree": 0}, "mean_difference": -0.105, "mean_absolute_difference_as_percent_of_the_mean_size": 10.6, "mean_absolute_difference_in_changes_between_members_as_percent_of_their_mean_size": 3.2}, "optB88-vdW against rev-vdW-DF2": {"on_each_member's_sign": {"agree": 2, "disagree": 0}, "on_each_pair's_order": {"agree": 1, "disagree": 0}, "mean_difference": 0.14, "mean_absolute_difference_as_percent_of_the_mean_size": 14.1, "mean_absolute_difference_in_changes_between_members_as_percent_of_their_mean_size": 25.8}, "RPBE against rev-vdW-DF2": {"on_each_member's_sign": {"agree": 1, "disagree": 1}, "on_each_pair's_order": {"agree": 1, "disagree": 0}, "mean_difference": 0.305, "mean_absolute_difference_as_percent_of_the_mean_size": 39.7, "mean_absolute_difference_in_changes_between_members_as_percent_of_their_mean_size": 84.9}}}, {"quantity": "the barrier, as the rise from the reactants to the highest of them, the top and the products, in eV", "methods_and_checks": ["Plane-wave PAW DFT. rev-vdW-DF2 made the structures and vibrations, from starts that learned potentials proposed, and r²SCAN+rVV10, optB88-vdW and RPBE are single points on those structures. optB88-vdW is close kin to rev-vdW-DF2, so their agreement shows little, and RPBE has no dispersion, so it binds large fragments too weakly. A star marks what is adsorbed. Each fragment is alone in its cell on a clean face, where a film that grows is crowded and rough. Energies are electronic, with no zero-point energy unless they say so. Against 15 barriers of small molecules on Ru, Rh, Ir and NiAl, derived from measurements (three are those of functionals that match molecular beams, one of them RPBE), the mean absolute error was 0.41 eV (46% of the mean size) in rev-vdW-DF2, 0.50 (55%) in r²SCAN+rVV10, 0.35 (39%) in optB88-vdW and 0.16 (18%) in RPBE. On average rev-vdW-DF2 put the 7 from the gas 0.56 eV (77%) too low, the 5 splittings on the surface 0.29 eV (31%) too low and the 3 recombinations 0.28 eV (22%) too high. In rev-vdW-DF2, 29 differences between them of over 0.2 eV (0.87 on average) were 58% off, and 86% had the right sign. So rev-vdW-DF2 missed our pass mark (0.2 eV and 25%, with differences under 50% off and 85% right in sign). RPBE met it. Trends between faces are barely tested. No measured case had a halogen, a precursor or a large ligand, or was on Mo or a silicide. In all 26 whole reactions that were checked against tabulated enthalpies (of metal halides, carbonyls and RuO₄), all four methods put the way from the gaseous precursor to the film too far uphill, by a mean 1.6 to 1.9 eV a molecule (47% to 57% of the mean size). Their spread doesn't show this error, and how it's shared among the steps is unknown."], "members": [{"member": "W(110)", "rev-vdW-DF2": 0.1, "r²SCAN+rVV10": 0.09, "optB88-vdW": 0.11, "RPBE": 0.1}, {"member": "tetragonal WSi₂(112)", "note": "On the lowest proposed path DFT found no saddle, and its start relaxed straight to the products. CH2* moves distant atoms of the slab by up to 0.41 Å, so its energy may include a change of the face itself. The top moves an atom of the slab by 0.99 Å, so it doesn't simply lie on the face as that was cut. ", "r²SCAN+rVV10": 0.16, "optB88-vdW": 0.43, "RPBE": 0.98}]}]}